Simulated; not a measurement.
{"formula": "Li2HfI6", "space_group": "R-3", "property": "relaxed structure and formation energy", "method": {"name": "r²SCAN+rVV10", "program": "our DFT code", "known_error": "On layered crystals in our tests, it missed measured formation enthalpies by 0.08 eV per atom and volumes by 1.9% on average. Its competing phases and elements may have used any of our builds. Put on one zero, their energies agreed within 0.13 meV per atom in nine of ten, but about one magnetic run in fifty ended in another state."}, "notes": ["A learned potential took the relaxation's first steps, and DFT finished it. No distortion of lower symmetry was looked for, except any that an order of spins or orbitals brings, so the crystal may be unstable against one.", "The values with spin–orbit coupling rest on a further run, with no atom moved. All the others leave it out. In our tests on six compounds, our DFT code and VASP differed by 0.01 eV per atom on average in the coupling's effect on the formation energy.", "The hull is built from a list of measured and predicted phases of these elements, in the same method. Most of those were relaxed by a learned potential and then loosely by DFT, which in a few left the potential's cell as it was.", "In our tests the cohesive energies of 22 transition metals missed by 0.4 eV per atom on average, and a compound carries its elements' errors in proportion.", "The formation energy is relative to bcc Li, hcp Hf and solid I₂.", "The gap of a halide in r²SCAN+rVV10 is typically 25 to 35% too narrow, by our tests.", "With spin–orbit coupling a gap in r²SCAN+rVV10 is usually too narrow, so it needn't be nearer the real one than the gap without."], "structure": {"cell": {"a": 7.196, "c": 20.359}, "sites": [["Li", "6c", 0, 0, 0.3327], ["Hf", "3a", 0, 0, 0], ["I", "18f", 0.0019, 0.3223, 0.0818]], "relaxed_in": "r²SCAN+rVV10", "before_relaxation": {"source": "a calculated one, made by putting other elements into a structure from the Materials Project or the Crystallography Open Database and relaxing it with the learned potential PET-OMat", "space_group": "R-3", "cell": {"a": 7.309, "c": 21.611}, "sites": [["Li", "6c", 0, 0, 0.3328], ["Hf", "3a", 0, 0, 0], ["I", "18f", 0.0018, 0.3196, 0.0768]]}}, "values": {"formation_energy_eV_per_atom": -1.202, "energy_above_hull_meV_per_atom": 0, "cohesive_energy_eV_per_atom": 3.27, "band_gap_eV": 2.42, "gap_is_direct": false, "least_direct_gap_eV": 2.49, "density_g_per_cm3": 5.2, "volume_Å3_per_atom": 33.81, "magnetic_order": "none", "formation_energy_with_spin_orbit_eV_per_atom": -1.187, "band_gap_with_spin_orbit_eV": 2.04, "least_direct_gap_with_spin_orbit_eV": 2.11, "dimensions_of_bonding": 2, "is_polar": false, "nearest_neighbours_Å": {"Hf–I": 2.85, "Li–I": 2.96}, "neighbours": {"Li": "6 I at 2.96 Å [LiI₆ octahedron]", "Hf": "6 I at 2.85 Å [HfI₆ octahedron]", "I": "1 Hf at 2.85 Å and 2 Li at 2.96 Å"}, "lowest_mixture_of_other_formulas": [{"formula": "HfI4", "space_group": "C2/c", "share_of_atoms": 0.556, "formation_energy_eV_per_atom": -1.024, "structure_is_from": "the Materials Project"}, {"formula": "LiI", "space_group": "Fm-3m", "share_of_atoms": 0.444, "formation_energy_eV_per_atom": -1.365, "structure_is_from": "the Materials Project"}], "energy_above_that_mixture_meV_per_atom": -26}, "notes_on_the_results": {"notes": ["Through its 6 I, Li shares edges with 3 Li and 3 Hf. Through its 6 I, Hf shares edges with 6 Li.", "The strongest bonds, judged by their lengths, form layers, and the shortest contact between those is I–I at 4.17 Å.", "Another structure of this formula, one built by analogy with a form of Li₂UI₆, in space group P-31c, is level with the crystal, and has nearly the same volume.", "No moments survive from a start with parallel spins.", "The band gap is indirect, from Γ to the zone-boundary point k = (0.5, 0, 0.5). The least direct gap lies at Γ. Here k is in the reciprocal axes of the conventional cell."]}, "run_times": {"relaxation_and_ground_state": ["The learned potential PET-MAD, first guess at the structure, which DFT may not use (9 atoms): 11 s on 4 vCPUs (AMD EPYC).", "Our DFT code, r²SCAN+rVV10 single point, 2 runs (9 atoms): 10 s (25 k-points) and 17 s (50 k-points, spin-polarised) on 4 vCPUs (Intel Xeon).", "Our DFT code, r²SCAN+rVV10 relaxation, 2 runs (9 atoms): 7 s (50 k-points, 7 steps) and 7 s (162 k-points, 2 steps) on 16 vCPUs (AMD EPYC).", "Our DFT code, r²SCAN+rVV10 single point with band energies, 2 runs (9 atoms, 50 k-points): 19 s (bands at 26 k-points) and 27 s (bands at 37 k-points) on 4 vCPUs (Intel Xeon).", "Our DFT code, r²SCAN+rVV10+SOC single point with band energies, 2 runs (9 atoms, 25 k-points): 7 s (bands at 8 k-points) and 8 s (with a search for the band edges over many further k-points) on 16 vCPUs (AMD EPYC).", "Together these used 13 vCPU-minutes."]}}